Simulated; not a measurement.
{"subject": "A step of wet etching: the Si–Si bond of Si(OH)₂–Si on an edge of a ten-atom cage cut from silicon and capped with H, as on a (100) face, attacked in water by HF with H₃O⁺, with 3 further water molecules", "context": "The cluster is a free molecule that stands for one site of silicon, with no lattice to hold it. The etchant is met in acidified HF. Clusters and etchants are crossed systematically, so this needn't be a workable etch, and one step's rate isn't a film's etch rate.", "cluster_smiles": "O[Si:1]1(O)[SiH]2[SiH2][SiH]3[SiH2][SiH]([SiH2]2)[SiH2][SiH:2]1[SiH2]3", "etchant_smiles": "[FH:3].[OH3+]", "numbered_atoms": "1 is the centre, 2 leaves it, and 3 or an atom like it attacks. Protons on N, O, S and halogens are free to move, so the names are of the starting forms.", "total_charge": 1, "method": {"search": "A learned potential (OrbMol-v2), with a correction for the solvent that we fitted to DFT, searched at random for the complexes, intermediates and saddles, with protons passing directly or by way of the other molecules. It kept only paths on which the named etchant breaks the named bond, though a water may bind the centre too, and which leave the cluster's other bonds whole. So an attack by another of the molecules, on another bond or on a capping group may be faster. Most of that search ran on a quicker network that we taught to copy the potential, which then refined the lowest. All structures are closed shells, so no path by way of radicals, or of the solid's own electrons and holes, was searched.", "structures_and_vibrations": "B3LYP-D4 in PySCF, in a C-PCM continuum of water with SMD's radii (but at least 2 Å for metals), then converged the lowest candidates, followed each saddle downhill to both its ends by relaxations in short steps, and gave the vibrations, by differences of its forces. Its basis is def2-SVP on H to F, and def2-TZVP on heavier atoms without the main groups' f functions, with diffuse functions on N, chalcogens and halogens. Every structure, vibration and energy here is from DFT or beyond. ", "energies": "Final energies are single points by PySCF, in the def2-TZVPD basis with density fitting, in SMD's continuum of water at 25 °C, with SMD18's radii for Br and I and at least 2 Å for each metal. Elements past Kr have def2's scalar-relativistic core potentials, and there is no other relativity, no spin–orbit coupling and no counterpoise correction. The second continuum is C-PCM, with 1.2 times the van der Waals radii (1.32 Å for H, and at least 2.4 Å for metals) and no surface tensions. The values in a vacuum are on the same structures. There most ions with two or more negative charges don't bind their last electrons, which only the basis holds in. CCSD(T) is a composite estimate of its basis limit in a vacuum, with ωB97M-V's solvation energy added: Hartree–Fock in quadruple zeta, MP2's correlation extrapolated from triple and quadruple zeta (both by PySCF), and Psi4's DLPNO-CCSD(T) less its local MP2 in triple zeta, with its normal cut-offs, but for a tight one on pairs and looser ones on triples. The bases are jun-cc-pV(n+d)Z for H, B to F and Al to Cl, cc-pwCVnZ for the d block, and aug-cc-pwCVnZ less its highest diffuse shell for the heavier p block, with core potentials from Cu on. The d block's outer cores and the heavier p block's d shells are correlated, and other cores are frozen. On 14 small reactions of ours, the local approximation was 0.014 eV (0.6% of their mean size) from canonical CCSD(T) on average, and at most 0.04 eV (3%), and bound every complex a little too weakly.", "charges_and_bond_orders": "Charges, Wiberg's bond orders (both in intrinsic atomic orbitals) and frontier levels are ωB97M-V's in SMD. Atoms are numbered by their lines in that point's own structure, and angles are in degrees.", "free_energies": "A free energy adds to each method's energy the zero-point and thermal terms of a rigid rotor and harmonic oscillator, with Grimme's free-rotor entropy for soft modes, at 1 mol/L. Each state is the lowest arrangement that was found for it, with no symmetry number or entropy of conformers, so values are for one bond. Changes of conformer and of hydrogen bonds, the moves of protons away from an intermediate's centre or within the reactants' and products' complexes, and a metal's uptake of water are all taken to be fast.", "barriers_and_rates": "The barrier is the largest rise in free energy along the path, from the separate reactants, their complex, or any intermediate that is reached before that rise's top. B3LYP-D4, with estimated thermal terms, judges which minima off the path are so reached. But where such a minimum seemed deep enough to raise the barrier, and its way in lay within about 30 kJ/mol of that top, ωB97M-V at 25 °C settles it for all methods. Every method's barrier is along the path that is lowest by ωB97M-V, which needn't be its own lowest. Rates are Eyring's, with no tunnelling or recrossing. The continuum is that of pure water at 25 °C at every temperature, which is a rough stand-in for a hot or concentrated bath, and its own entropy is counted in the energy. Bringing molecules together costs a gas's entropy here, so a barrier from the separate reactants probably grows too fast with temperature, by roughly 15 kJ/mol in 100 K, and these rates give no reliable activation energy."}, "known_errors": "These calculations missed their check against measurements, in every method. On 31 measured rates of molecules in water, ωB97M-V's barriers are 13 kJ/mol (17%) off on average, which is over a hundredfold in rate. It orders 49 of 53 clearly different pairs of molecules' rates rightly, but its differences are about as far off as the measured ones are large. Against 19 etch rates of Si, Ge and their compounds, each taken as one site's barrier, it's 27 kJ/mol (30%) off, and orders only 16 of 21 clear pairs rightly, so it doesn't predict selectivities. Its 22 activation energies are 30 kJ/mol (51%) too low on average. No molecule tested an oxidation, fluoride's attack on Si, or any bond of Si or Ge but Si–O, and nothing tested HfO₂, ZrO₂, a low-k film or any III–V compound but AlN. For Si–Si and Si–H bonds, ωB97M-V's barriers are 4 kJ/mol (5%) off on average against five etch rates of silicon, in baths with no oxidant. In our own tests, three new searches in place of the one, with an earlier and less thorough way of following them up, moved 102 barriers by 4 kJ/mol (6%) on average, 13 of them by over 10, and by at most 26. Converging and vibrating the structures again in a triple-zeta basis on every atom moved 21 smaller cases' barriers by 1.2 kJ/mol (1.4%) on average, and by at most 4. The forces leave out the grid's response. Adding it, on a finer grid, moved 34 structures' free energies by 0.3 kJ/mol on average (0.4% of a typical barrier), and by at most 3.", "separate_reactants": {"about": "The zero of every level is the cluster alone at 1 mol/L, and the etchant together with its waters at 1 mol/L, each in the continuum. That leaves out the coming together of HF and H₃O⁺ from a dilute bath, whose free energy is +21 kJ/mol by ωB97M-V at 1 mol/L, from three waters round each.", "cluster": {"centre": "Si2", "centre's_charge": 1.12, "centre's_neighbours": [{"atoms": "Si2–Si11", "group": "SiH(Si)(Si), which leaves", "length_ang": 2.355, "bond_order": 0.9, "charge": -0.06}, {"atoms": "Si2–O1", "group": "OH", "length_ang": 1.664, "bond_order": 0.76, "charge": -0.9, "hydrogen_bonds_accepted": 0, "angle_from_the_leaving_atom": 111}, {"atoms": "Si2–O3", "group": "OH", "length_ang": 1.664, "bond_order": 0.76, "charge": -0.9, "hydrogen_bonds_accepted": 0, "angle_from_the_leaving_atom": 110}, {"atoms": "Si2–Si4", "group": "SiH(Si)(Si)", "length_ang": 2.343, "bond_order": 0.94, "charge": -0.01, "angle_from_the_leaving_atom": 112}], "highest_filled_eV": -8.979, "lowest_empty_eV": 0.361}, "etchant_with_its_waters": {"molecules": "HF + H₃O⁺ + 3 H₂O", "highest_filled_eV": -12.274, "imaginary_modes_counted_as_real_per_cm": ["30i"]}}, "mechanism": "associative: the centre takes a new group, and the bond breaks afterwards", "lowest_path_found": [{"point": "the reactants' complex", "molecules": "Si₁₀H₁₆O₂ + HF + H₃O⁺ + 3 H₂O", "free_energy_at_25_C_kJ_per_mol": {"ωB97M-V": 25.1, "PBE0-D3(BJ)": 18.9, "r²SCAN-D4": 23.5, "LC-ωPBE-D3(BJ)": 24.2, "ωB97M-V in C-PCM": 22.1}, "energy_without_thermal_terms_by_ωB97M-V_kJ_per_mol": -42.7, "centre": "Si2", "centre's_charge": 1.08, "centre's_neighbours": [{"atoms": "Si2–Si11", "group": "SiH(Si)(Si), which leaves", "length_ang": 2.35, "bond_order": 0.93, "charge": -0.03}, {"atoms": "Si2–O1", "group": "OH", "length_ang": 1.681, "bond_order": 0.72, "charge": -0.84, "hydrogen_bonds_accepted": 1, "angle_from_the_leaving_atom": 110}, {"atoms": "Si2–O3", "group": "OH", "length_ang": 1.671, "bond_order": 0.74, "charge": -0.86, "hydrogen_bonds_accepted": 1, "angle_from_the_leaving_atom": 111}, {"atoms": "Si2–Si4", "group": "SiH(Si)(Si)", "length_ang": 2.34, "bond_order": 0.94, "charge": -0.01, "angle_from_the_leaving_atom": 113}]}, {"point": "saddle 1", "what": "Between the two ends of its descents, Si2–F13 forms, H35 moves from O14 to O16 and H37 moves from F13 to O14.", "unstable_mode_per_cm": "149i", "that_mode_mostly_changes": ["Si2–F13", "F13–H37"], "free_energy_at_25_C_kJ_per_mol": {"ωB97M-V": 76.6, "PBE0-D3(BJ)": 75.8, "r²SCAN-D4": 71.1, "LC-ωPBE-D3(BJ)": 81.1, "ωB97M-V in C-PCM": 93.9}, "energy_without_thermal_terms_by_ωB97M-V_kJ_per_mol": -1.9, "centre": "Si2", "centre's_charge": 1.18, "centre's_neighbours": [{"atoms": "Si2–Si11", "group": "SiH(Si)(Si), which leaves", "length_ang": 2.357, "bond_order": 0.92, "charge": -0.02}, {"atoms": "Si2–O1", "group": "OH", "length_ang": 1.688, "bond_order": 0.71, "charge": -0.85, "hydrogen_bonds_accepted": 1, "angle_from_the_leaving_atom": 119}, {"atoms": "Si2–O3", "group": "OH", "length_ang": 1.703, "bond_order": 0.68, "charge": -0.83, "hydrogen_bonds_accepted": 1, "angle_from_the_leaving_atom": 118}, {"atoms": "Si2–Si4", "group": "SiH(Si)(Si)", "length_ang": 2.423, "bond_order": 0.83, "charge": -0.12, "angle_from_the_leaving_atom": 102}, {"atoms": "Si2–F13", "group": "F", "length_ang": 2.095, "bond_order": 0.22, "charge": -0.6, "hydrogen_bonds_accepted": 2, "angle_from_the_leaving_atom": 82}], "other_changing_bonds": [{"atoms": "F13–H37", "length_ang": 1.417, "bond_order": 0.2}, {"atoms": "O14–H35", "length_ang": 1.062, "bond_order": 0.59}, {"atoms": "O14–H37", "length_ang": 1.04, "bond_order": 0.62}, {"atoms": "O16–H35", "length_ang": 1.438, "bond_order": 0.24}]}, {"point": "intermediate 1", "what": "an adduct", "molecules": "Si₁₀H₁₆O₂F⁻ + 2 H₃O⁺ + 2 H₂O", "free_energy_at_25_C_kJ_per_mol": {"ωB97M-V": 63.9, "PBE0-D3(BJ)": 66.2, "r²SCAN-D4": 60.0, "LC-ωPBE-D3(BJ)": 77.5, "ωB97M-V in C-PCM": 81.4}, "energy_without_thermal_terms_by_ωB97M-V_kJ_per_mol": -22.4, "centre": "Si2", "centre's_charge": 1.28, "centre's_neighbours": [{"atoms": "Si2–Si11", "group": "SiH(Si)(Si), which leaves", "length_ang": 2.501, "bond_order": 0.73, "charge": -0.19}, {"atoms": "Si2–O1", "group": "OH", "length_ang": 1.722, "bond_order": 0.65, "charge": -0.82, "hydrogen_bonds_accepted": 1, "angle_from_the_leaving_atom": 91}, {"atoms": "Si2–O3", "group": "OH", "length_ang": 1.722, "bond_order": 0.65, "charge": -0.82, "hydrogen_bonds_accepted": 1, "angle_from_the_leaving_atom": 92}, {"atoms": "Si2–Si4", "group": "SiH(Si)(Si)", "length_ang": 2.375, "bond_order": 0.87, "charge": -0.04, "angle_from_the_leaving_atom": 98}, {"atoms": "Si2–F13", "group": "F", "length_ang": 1.757, "bond_order": 0.42, "charge": -0.62, "hydrogen_bonds_accepted": 1, "angle_from_the_leaving_atom": 175}]}, {"point": "saddle 2", "what": "Between the two ends of its descents, Si2–Si11 breaks, H18 moves from O1 to Si11, H37 moves from O15 to O14 and H40 moves from O16 to O1.", "unstable_mode_per_cm": "77i", "that_mode_mostly_changes": ["Si2–Si11", "Si11–H18"], "free_energy_at_25_C_kJ_per_mol": {"ωB97M-V": 80.5, "PBE0-D3(BJ)": 87.5, "r²SCAN-D4": 82.9, "LC-ωPBE-D3(BJ)": 105.4, "ωB97M-V in C-PCM": 103.0}, "energy_without_thermal_terms_by_ωB97M-V_kJ_per_mol": 12.3, "centre": "Si2", "centre's_charge": 1.54, "centre's_neighbours": [{"atoms": "Si2–Si11", "group": "SiH(Si)(Si), which leaves", "length_ang": 3.515, "bond_order": 0.1, "charge": -0.43}, {"atoms": "Si2–O1", "group": "OH", "length_ang": 1.685, "bond_order": 0.66, "charge": -0.83, "hydrogen_bonds_accepted": 2, "angle_from_the_leaving_atom": 68}, {"atoms": "Si2–O3", "group": "OH", "length_ang": 1.65, "bond_order": 0.75, "charge": -0.86, "hydrogen_bonds_accepted": 1, "angle_from_the_leaving_atom": 82}, {"atoms": "Si2–Si4", "group": "SiH(Si)(Si)", "length_ang": 2.331, "bond_order": 0.92, "charge": -0.04, "angle_from_the_leaving_atom": 84}, {"atoms": "Si2–F13", "group": "F", "length_ang": 1.635, "bond_order": 0.6, "charge": -0.58, "hydrogen_bonds_accepted": 1, "angle_from_the_leaving_atom": 166}], "other_changing_bonds": [{"atoms": "Si11–H18", "length_ang": 2.405, "bond_order": 0.09}, {"atoms": "O14–H37", "length_ang": 1.111, "bond_order": 0.52}, {"atoms": "O15–H37", "length_ang": 1.34, "bond_order": 0.31}]}, {"point": "the products' complex", "molecules": "Si₁₀H₁₇O₂F + H₃O⁺ + 3 H₂O", "free_energy_at_25_C_kJ_per_mol": {"ωB97M-V": -86.0, "PBE0-D3(BJ)": -62.5, "r²SCAN-D4": -76.2, "LC-ωPBE-D3(BJ)": -66.2, "ωB97M-V in C-PCM": -84.0}, "energy_without_thermal_terms_by_ωB97M-V_kJ_per_mol": -154.8, "centre": "Si2", "centre's_charge": 1.61, "centre's_neighbours": [{"atoms": "Si2–Si11", "group": "SiH₂(Si)(Si), which leaves", "length_ang": 4.286, "bond_order": 0, "charge": 0.21}, {"atoms": "Si2–O1", "group": "OH", "length_ang": 1.631, "bond_order": 0.78, "charge": -0.87, "hydrogen_bonds_accepted": 1}, {"atoms": "Si2–O3", "group": "OH", "length_ang": 1.649, "bond_order": 0.73, "charge": -0.88, "hydrogen_bonds_accepted": 1}, {"atoms": "Si2–Si4", "group": "SiH(Si)(Si)", "length_ang": 2.345, "bond_order": 0.9, "charge": -0.07}, {"atoms": "Si2–F13", "group": "F", "length_ang": 1.625, "bond_order": 0.62, "charge": -0.58, "hydrogen_bonds_accepted": 0}]}], "barrier": {"at_25_C_kJ_per_mol": {"ωB97M-V": 80.5, "PBE0-D3(BJ)": 87.5, "r²SCAN-D4": 82.9, "LC-ωPBE-D3(BJ)": 105.4, "ωB97M-V in C-PCM": 103.0}, "range_over_the_methods_kJ_per_mol": 24.9, "that_range_as_percent_of_ωB97M-V's_barrier": 31, "by_ωB97M-V_it_runs": "from the separate reactants to saddle 2", "its_parts_by_ωB97M-V_kJ_per_mol": {"energy_in_a_vacuum": 41.3, "the_continuum": -29.0, "zero_point_energy": 12.0, "thermal_enthalpy": -0.5, "minus_T_times_entropy": 56.7}, "the_same_rise_by_the_structures'_B3LYP-D4_kJ_per_mol": 104.6}, "rates": [{"celsius": 25, "barrier_by_ωB97M-V_kJ_per_mol": 80.5, "log10_of_the_rate_per_second_with_1_mol_per_L_of_etchant_with_its_parts_together": {"ωB97M-V": -1.3, "PBE0-D3(BJ)": -2.5, "r²SCAN-D4": -1.7, "LC-ωPBE-D3(BJ)": -5.7, "ωB97M-V in C-PCM": -5.2}}, {"celsius": 80, "barrier_by_ωB97M-V_kJ_per_mol": 91.7, "log10_of_the_rate_per_second_with_1_mol_per_L_of_etchant_with_its_parts_together": {"ωB97M-V": -0.7, "PBE0-D3(BJ)": -1.7, "r²SCAN-D4": -1.1, "LC-ωPBE-D3(BJ)": -4.4, "ωB97M-V in C-PCM": -4.0}}], "net_reaction": {"about": "That bond's reaction with the neutral reagent, between separate molecules in the continuum with no explicit water, each at 1 mol/L but for water, which is pure. Against eight measured equilibria, ωB97M-V's net reactions are 28 kJ/mol (109%) too favourable for the four in which HF replaces a borate's OH, and 6 (47%) off on average for the rest. Against the NBS tables (Wagman et al., J. Phys. Chem. Ref. Data 11, Suppl. 2, 1982), ωB97M-V in SMD hydrates a lone HF 14 kJ/mol (43%) too weakly, and a water 4 kJ/mol (16%) too strongly, which by itself makes the side with HF too high.", "smiles": "F + O[Si]1(O)[SiH]2[SiH2][SiH]3[SiH2][SiH]([SiH2]2)[SiH2][SiH]1[SiH2]3 >> O[Si](O)(F)[SiH]1[SiH2][SiH]2[SiH2][SiH2][SiH2][SiH]([SiH2]2)[SiH2]1", "free_energy_at_25_C_kJ_per_mol": {"ωB97M-V": -111.2, "PBE0-D3(BJ)": -87.9, "r²SCAN-D4": -109.1, "LC-ωPBE-D3(BJ)": -92.9, "CCSD(T)": -101.7, "ωB97M-V in C-PCM": -108.2}, "energy_without_thermal_terms_by_ωB97M-V_kJ_per_mol": -145.4}, "other_saddles_or_held_points": {"about": "These are the structures' own B3LYP-D4 energies, with no thermal terms, above the reactants' complex. None is on the paths above.", "list": [{"between": ["the reactants' complex", "an adduct"], "is_a_saddle": true, "energy_kJ_per_mol": 40.2, "changing_bonds_ang": ["Si–F 2.22", "O–H 1.44", "F–H 1.28", "O–H 1.06", "O–H 1.10", "O–H 1.04", "O–H 1.51"]}, {"between": ["intermediate 1", "an intermediate with the bond broken and a new group on the centre"], "is_a_saddle": true, "energy_kJ_per_mol": 65.2, "changing_bonds_ang": ["Si–Si 3.14"]}, {"between": ["an intermediate with the bond broken and a new group on the centre", "an adduct"], "is_a_saddle": true, "energy_kJ_per_mol": 81.1, "changing_bonds_ang": ["Si–Si 3.42", "O–H 1.46", "O–H 1.05"]}, {"between": ["an intermediate with the bond broken and a new group on the centre", "a side reaction's product"], "is_a_saddle": true, "energy_kJ_per_mol": 92.1, "changing_bonds_ang": ["Si–Si 3.54", "O–H 1.09", "O–H 1.36"]}]}, "starts_in_the_search": 9100, "series": ["A bond on an edge of a ten-atom cage cut from silicon and capped with H, as on a (100) face, in which what changes is the centre's groups", "Si–Si bonds of a centre with OH in cages cut from silicon, in which what changes is the site", "M(OH)₂–M′ in a ten-atom cage, as on a (100) face, in which what changes is the elements", "Si(OH)₂–Si on an edge of a ten-atom cage cut from silicon and capped with H, as on a (100) face with each etchant"], "structures_ang": {"the separate cluster": ["O 3.555 0.359 -0.351", "Si 2.045 0.842 -0.855", "O 2.138 2.064 -1.981", "Si 0.986 1.760 1.022", "Si -1.147 2.486 0.368", "Si -2.376 0.683 -0.498", "Si -2.572 -0.973 1.155", "Si -0.442 -1.725 1.794", "Si 0.789 0.082 2.650", "Si 0.649 -2.627 -0.079", "Si 0.848 -0.983 -1.741", "Si -1.282 -0.225 -2.367", "H 4.084 -0.214 -0.927", "H 2.368 1.843 -2.897", "H 1.786 2.905 1.550", "H -1.023 3.558 -0.659", "H -1.868 3.056 1.539", "H -3.735 1.155 -0.897", "H -3.371 -2.116 0.630", "H -3.288 -0.421 2.339", "H -0.577 -2.775 2.846", "H 0.098 0.624 3.853", "H 2.142 -0.377 3.068", "H -0.129 -3.788 -0.594", "H 2.000 -3.118 0.308", "H 1.570 -1.532 -2.928", "H -2.090 -1.351 -2.914", "H -1.156 0.807 -3.433"], "the reactants' complex": ["O -0.338 -0.127 2.256", "Si -0.227 0.703 0.799", "O 1.110 1.705 0.820", "Si 0.185 -0.887 -0.868", "Si -1.655 -2.341 -0.951", "Si -3.616 -1.124 -1.387", "Si -3.384 0.015 -3.428", "Si -1.564 1.496 -3.326", "Si 0.398 0.280 -2.892", "Si -1.940 3.060 -1.615", "Si -2.191 1.939 0.432", "Si -3.988 0.433 0.331", "F 2.688 -3.131 1.620", "O 3.662 0.769 1.171", "O 1.557 -1.591 3.322", "O 4.077 -1.719 0.321", "O 3.349 0.111 3.786", "H -0.818 0.282 2.996", "H 1.053 2.571 1.255", "H 1.434 -1.635 -0.564", "H -1.443 -3.347 -2.028", "H -1.779 -3.067 0.342", "H -4.773 -2.062 -1.464", "H -3.172 -0.966 -4.528", "H -4.632 0.773 -3.723", "H -1.426 2.211 -4.628", "H 0.643 -0.682 -4.002", "H 1.565 1.201 -2.814", "H -0.796 4.008 -1.525", "H -3.169 3.845 -1.914", "H -2.374 2.910 1.550", "H -4.122 -0.269 1.638", "H -5.252 1.175 0.073", "H 1.944 -2.226 2.643", "H 2.768 1.142 0.974", "H 4.304 1.429 0.867", "H 3.915 -0.767 0.588", "H 0.809 -1.071 2.885", "H 2.313 -0.899 3.555", "H 3.827 -1.780 -0.616", "H 3.311 -2.496 1.013", "H 3.594 0.412 2.873", "H 4.152 -0.284 4.161"], "saddle 1": ["O 0.568 -0.403 -2.684", "Si 0.063 0.514 -1.360", "O -0.381 2.126 -1.685", "Si -2.185 -0.372 -1.188", "Si -3.465 0.685 0.470", "Si -2.473 0.297 2.557", "Si -2.434 -2.012 2.981", "Si -1.252 -3.122 1.282", "Si -2.252 -2.682 -0.791", "Si 0.932 -2.278 1.198", "Si 0.963 0.032 0.764", "Si -0.273 1.099 2.456", "F 1.963 1.354 -1.631", "O 3.958 -0.058 -1.853", "O 0.382 4.153 -0.315", "O 2.709 -2.084 -2.569", "O 2.750 3.455 -0.247", "H -0.136 -0.865 -3.164", "H -1.308 2.262 -1.938", "H -2.894 -0.138 -2.490", "H -3.515 2.154 0.217", "H -4.870 0.187 0.473", "H -3.218 0.997 3.644", "H -1.789 -2.276 4.298", "H -3.828 -2.534 3.049", "H -1.220 -4.587 1.562", "H -1.504 -3.408 -1.858", "H -3.652 -3.193 -0.803", "H 1.622 -2.520 2.498", "H 1.706 -3.001 0.149", "H 2.379 0.472 0.924", "H -0.289 2.572 2.222", "H 0.414 0.867 3.759", "H 2.581 2.615 -0.747", "H 3.530 -0.992 -2.122", "H 4.379 -0.155 -0.979", "H 3.139 0.573 -1.742", "H -0.040 4.121 0.564", "H 0.020 3.358 -0.856", "H 1.850 -1.593 -2.624", "H 2.592 -2.735 -1.857", "H 3.054 3.183 0.634", "H 1.426 3.930 -0.194"], "intermediate 1": ["O 1.191 0.092 -1.601", "Si 0.718 0.296 0.043", "O 0.428 1.920 0.539", "Si 0.905 -1.480 1.609", "Si -0.553 -1.251 3.439", "Si -2.800 -1.468 2.808", "Si -3.121 -3.582 1.839", "Si -1.738 -3.810 -0.043", "Si 0.497 -3.575 0.623", "Si -2.199 -2.084 -1.559", "Si -1.691 -0.025 -0.549", "Si -3.227 0.194 1.215", "F 2.412 0.631 0.361", "O 2.698 1.751 -2.808", "O 3.996 2.474 -0.658", "O 1.821 3.874 -0.316", "O 1.162 3.900 -2.877", "H 2.102 1.043 -2.338", "H 4.931 2.613 -0.439", "H 2.278 -1.569 2.195", "H -0.348 0.077 4.086", "H -0.212 -2.288 4.455", "H -3.684 -1.320 4.002", "H -4.549 -3.744 1.441", "H -2.812 -4.650 2.832", "H -1.950 -5.151 -0.665", "H 0.843 -4.646 1.602", "H 1.388 -3.760 -0.558", "H -1.358 -2.283 -2.776", "H -3.622 -2.162 -2.001", "H -2.108 1.012 -1.556", "H -4.640 0.098 0.743", "H -3.081 1.529 1.869", "H 0.497 -0.175 -2.222", "H -0.496 2.210 0.548", "H 2.109 2.554 -2.961", "H 3.365 2.040 -2.107", "H 2.758 3.502 -0.387", "H 3.664 1.714 -0.126", "H 1.512 3.997 -1.267", "H 1.252 3.098 0.072", "H 0.223 3.752 -3.082", "H 1.439 4.654 -3.424"], "saddle 2": ["O -1.547 1.055 0.640", "Si -0.037 0.897 1.370", "O -0.094 -0.134 2.657", "Si 1.823 0.873 -0.034", "Si 1.200 1.006 -2.300", "Si 1.044 -1.045 -3.434", "Si 2.897 -2.373 -2.880", "Si 2.819 -2.870 -0.588", "Si 3.284 -0.874 0.545", "Si 0.695 -3.639 0.049", "Si -0.942 -2.008 -0.390", "Si -0.918 -2.124 -2.736", "F -0.014 2.324 2.167", "O -3.640 1.124 2.360", "O -2.358 0.225 4.241", "O -2.037 3.280 -0.672", "O -0.634 4.784 0.725", "H -1.681 0.228 0.100", "H -1.454 3.974 -0.104", "H 2.514 2.156 0.305", "H 2.235 1.863 -2.947", "H -0.090 1.749 -2.384", "H 1.072 -0.739 -4.897", "H 2.850 -3.633 -3.677", "H 4.177 -1.687 -3.220", "H 3.906 -3.842 -0.254", "H 4.659 -0.401 0.215", "H 3.222 -1.057 2.023", "H 0.507 -4.978 -0.598", "H 0.799 -3.934 1.514", "H -2.171 -2.847 -0.088", "H -0.955 -3.467 -3.400", "H -2.056 -1.360 -3.339", "H 0.013 -1.084 2.486", "H -2.958 1.134 1.628", "H -4.342 0.501 2.096", "H -3.113 0.723 3.252", "H -2.207 0.890 4.934", "H -1.477 0.052 3.829", "H -1.896 2.379 -0.234", "H -1.660 3.224 -1.571", "H -1.147 5.463 1.194", "H -0.288 4.190 1.416"], "the products' complex": ["O 0.360 0.429 -2.651", "Si -1.126 0.858 -2.133", "O -0.908 2.235 -1.251", "Si -2.486 -0.736 -1.080", "Si -3.604 0.403 0.648", "Si -2.386 0.460 2.653", "Si -2.056 -1.769 3.312", "Si -0.593 -2.806 1.798", "Si -1.491 -2.750 -0.377", "Si 1.506 -1.773 1.995", "Si 1.342 0.471 1.349", "Si -0.333 1.602 2.546", "F -1.930 1.325 -3.467", "O 3.915 0.102 -1.418", "O 2.515 1.963 -2.438", "O 1.919 -1.665 -2.156", "O 1.498 3.508 -0.694", "H 0.817 -0.431 -2.424", "H 1.000 0.466 -0.090", "H -3.487 -1.101 -2.124", "H -3.916 1.782 0.177", "H -4.894 -0.292 0.915", "H -3.236 1.153 3.666", "H -1.472 -1.828 4.680", "H -3.365 -2.478 3.337", "H -0.453 -4.250 2.150", "H -0.469 -3.178 -1.371", "H -2.595 -3.751 -0.414", "H 1.948 -1.883 3.413", "H 2.508 -2.474 1.144", "H 2.640 1.178 1.518", "H -0.540 2.963 1.979", "H 0.138 1.768 3.951", "H 1.468 4.443 -0.950", "H 3.308 -0.645 -1.639", "H 4.743 -0.084 -1.889", "H 3.158 1.273 -2.007", "H 1.685 1.437 -2.644", "H 2.212 2.642 -1.720", "H 2.100 -2.153 -2.975", "H 1.656 -2.344 -1.513", "H -1.679 2.764 -0.990", "H 0.581 3.169 -0.814"]}, "run_times": ["search by a learned potential (OrbMol-v2) plus a model of solvation (43 atoms): 951 s on 32 vCPUs (Intel Xeon).", "convergence of saddles, with the descents to their ends, by B3LYP-D4 in C-PCM water, in PySCF, 9 runs (43 atoms): 2,129 to 10,575 s each on 32 vCPUs (AMD EPYC).", "relaxation of the lowest candidates by B3LYP-D4 in C-PCM water, in PySCF, 4 runs (43 atoms): 1,372 to 1,473 s each on 32 vCPUs (AMD EPYC).", "vibrations by B3LYP-D4 in C-PCM water, in PySCF, 20 runs (28 to 43 atoms): 949 to 2,537 s each on 32 vCPUs (AMD EPYC, Intel Xeon).", "def2-TZVPD single points in PySCF, in four functionals in SMD water, and in ωB97M-V also in C-PCM and a vacuum, 6 runs (43 atoms): 1,013 to 2,362 s each on 16 vCPUs (AMD EPYC, Intel Xeon).", "search by a learned potential (OrbMol-v2) plus a model of solvation, 3 runs (15 to 30 atoms): 92 to 809 s each on 16 vCPUs (AMD EPYC).", "relaxation of the lowest candidates by B3LYP-D4 in C-PCM water, in PySCF, 2 runs (28 to 30 atoms): 405 to 910 s each on 16 vCPUs (AMD EPYC).", "relaxation of the lowest candidates by B3LYP-D4 in C-PCM water, in PySCF, 2 runs (2 to 15 atoms): 12 to 165 s each on 4 vCPUs (AMD EPYC, Intel Xeon).", "vibrations by B3LYP-D4 in C-PCM water, in PySCF, 2 runs (2 to 15 atoms): 7 to 311 s each on 4 vCPUs (AMD EPYC).", "search by a learned potential (OrbMol-v2) plus a model of solvation (2 atoms): 11 s on 4 vCPUs (AMD EPYC).", "def2-TZVPD single points in PySCF, in four functionals in SMD water, and in ωB97M-V also in C-PCM and a vacuum, 2 runs (28 to 30 atoms): 810 to 991 s each on 8 vCPUs (AMD EPYC, Intel Xeon).", "def2-TZVPD single points in PySCF, in four functionals in SMD water, and in ωB97M-V also in C-PCM and a vacuum, 2 runs (2 to 15 atoms): 11 to 170 s each on 4 vCPUs (AMD EPYC)."]}